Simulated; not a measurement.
{"formula": "SrThBr6", "space_group": "Pmma", "property": "point defect", "of": {"defect": "Ta on Th's site"}, "method": {"name": "HSE06 supercell at one k-point, with the atoms held where r²SCAN+rVV10 left them after a search in PBEsol, and corrected for its size", "program": "VASP 6.6.1, with our DFT code for the band gap and the permittivities, and pydefect 0.10.1 for the correction"}, "notes": ["Charges from +2 to −1 were calculated, in a supercell of 48 atoms whose images lie 10.2 Å apart. There, at one mean-value k-point, away from Γ, VASP relaxed 17 defect structures with PBEsol, and then, with r²SCAN+rVV10, the best at each charge that the defect held. A relaxation stops, often at its first step in the second functional, once it is predicted to gain under 4 meV more in the first or 8 meV in the second, and that gain is counted. One that runs out of steps may have up to 50 meV left. The size correction (after Kumagai and Oba) uses a static permittivity of 6.8 to 12.5 by axis.", "The remaining notes are on the crystal's structure and ground state.", "The gap of a halide in r²SCAN+rVV10 is typically 25 to 35% too narrow, by our tests.", "With spin–orbit coupling a gap in r²SCAN+rVV10 is usually too narrow, so it needn't be nearer the real one than the gap without."], "caution": "Some of these results are doubtful; see the notes after them.", "structure": {"cell": {"a": 9.215, "b": 4.387, "c": 11.785}, "sites": [["Sr", "2e", 0.25, 0, 0.2379], ["Th", "2f", 0.25, 0.5, 0.7657], ["Br", "2e", 0.25, 0, 0.592], ["Br", "2f", 0.25, 0.5, 0.0487], ["Br", "4i", 0.0672, 0, 0.8638], ["Br", "4j", 0.0491, 0.5, 0.3483]], "relaxed_in": "r²SCAN+rVV10", "starting_structure": "a calculated one from the Materials Project"}, "values": {"stable_charges": null, "transition_levels": null}, "ground_state": {"method": "r²SCAN+rVV10", "program": "our DFT code", "energy_above_hull_meV_per_atom": 32, "magnetic_order": "none"}, "notes_on_the_results": {"notes": ["VASP then ran HSE06 on four of the defect's structures and on the perfect cell, with the atoms held. Those are the states that were stable in r²SCAN or might become so, with any other spin that lay lowest in PBEsol but that neither of the two could hold, and the hybrid hasn't tested any other charge. The valence-band top is the perfect cell's highest level, moved by r²SCAN's step from its k-point to the true top, and the gap of 3.8 eV is HSE06's by our DFT code. These values leave out spin–orbit coupling, which narrows the ground state's gap by 0.17 eV.", "Its levels in HSE06 aren't settled, since not every run finished soundly.", "Counting from the valence-band top, the study from r²SCAN+rVV10's energies, in the same gap, has (+1/0) at 1.52 eV; (0/−1) at 2.55 eV.", "These further numbers aren't settled. By HSE06's own states, at +1, 0 and −1, (+1/0) lies 1.45 eV above the valence-band top, and (0/−1) lies 1.27 eV below the conduction-band bottom."], "on_the_method": {"known_error": "Twenty donors' levels were 0.13 eV from measured ones on average, but the eight deeper than 0.1 eV were 0.3 off and the worst 1.2."}}, "run_times": {"this_property": ["Our DFT code, r²SCAN single point, 2 runs (16 atoms): 13 s (24 k-points) and 20 s (84 k-points) on 4 vCPUs (AMD EPYC).", "Our DFT code, r²SCAN single point with band energies (16 atoms, 24 k-points, bands at 55 k-points): 13 s on 16 vCPUs (AMD EPYC).", "Our DFT code, r²SCAN single point with band energies (16 atoms, 24 k-points, bands at 14 k-points): 16 s on 4 vCPUs (AMD EPYC).", "Our DFT code, HSE06 single point with band energies (16 atoms, 30 k-points, bands at 1 k-point): 41 s on 32 vCPUs (AMD EPYC).", "Our DFT code, r²SCAN single point with band energies (16 atoms, 48 k-points, bands at 4 k-points): 24 s on 4 vCPUs (Intel Xeon).", "Our DFT code, r²SCAN DFPT Γ-point phonons, permittivity and Born charges with their ground state (16 atoms, 36 k-points, further k-points of its own for the field's response): 66 s on 16 vCPUs (Intel Xeon).", "pydefect, finite-size charge corrections, 18 runs: 2 to 3 s each on 4 vCPUs, summing to 37 s.", "Its runs, timed or not, include those on the perfect crystal, and the semilocal search for the defect's structures."]}}